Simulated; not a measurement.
{"property": "core-level binding energies and their shifts (XPS)", "surface": "bare Ir(111)", "species": "SiMe2Cl2 (dichlorodimethylsilane), after a reaction on the surface. It is split into C2H6ClSi (bonded to the surface's Ir) and Cl (bonded to the surface's Ir). Within the adsorbate 1 Si–Cl bond opened.", "series": ["Core levels of the products of the adsorption of the methylchlorosilanes on bare Ir(111), changing the number of Cl", "Core levels of the products of the adsorption of SiMe2Cl2 on the close-packed faces of bare metals, changing the metal"], "slab": "The slab was cut from the bulk crystal, with 4 atomic layers. The lowest 2 are held at the bulk's places. Here its cell has 64 Ir, Si, 2 C, 6 H and 2 Cl in all, on 1.02 nm², which makes 0.98 of the added species per nm².", "definition": "A binding energy is the energy that takes one electron out of that atom's core shell, with the other electrons relaxed and the nuclei held, as in the main line of an X-ray photoelectron spectrum (XPS). It counts from the Fermi level. For a shift from a gas, the clean face's work function is added. A shift is this line less the other, so that a positive one is a higher binding energy. Its initial-state part is the change in the depth of the shell's Kohn–Sham level without a hole, and its final-state part is the rest, which is negative where the hole is better screened. Satellites, multiplets and vibrations are left out.", "method": "Plane-wave PAW DFT in VASP 6.6.1, in r²SCAN, RPBE and PBEsol, all on that one structure, with a cutoff of 450 eV, real-space projectors, Gaussian smearing of 0.15 eV, a shifted 3×3 mesh, and the Coulomb kernel cut off across the vacuum. The PAW files are Ir, Si_GW, C, H and Cl_GW. Each energy is the difference of two self-consistent total energies, with and without the hole (ΔSCF). The hole is spherical and has no spin, and the rest of the core is frozen. The runs have no spin. The electron goes to the Fermi level. Our own classical correction, for a charge and its mirror image with the calculated dipole, takes out the repulsion of the hole's periodic images. Charges are Bader's, from critic2, and count the hole's own. They're only a rough guide to a shift, since a hole makes its atom's basin swell, and the border between two atoms of one element moves easily. So a species' gain of Bader electrons overstates what the hole draws from the slab, most of all where its atom is bonded to the surface. A bond here is a distance within about 0.4 Å of the sum of two covalent radii. For H that is 0.3 Å, so a line's fragment may be named without an H that bridges to the surface.", "scale": "The calculation gives only differences, so each functional is made to match one measured line of each element, which no shift depends on: Si 2p3/2 at 107.1 eV in SiH4 gas (our estimate from the 107.3 eV that Ozaki et al., 2016 give for Si 2p, which we take for the doublet's centre); Cl 2p3/2 at 207.39 eV in HCl gas (as given by Beach, 1985); C 1s at 290.84 eV in CH4 gas (as given by Wang and Chong, 2025); Ir 4f7/2 at 60.8 eV from the Fermi level in iridium (as given by the X-Ray Data Booklet).", "known_errors": "Our lab check was on faces of metals, clean and with atoms or small molecules. r²SCAN missed 19 measured shifts of the substrate's own top atoms by 0.07 eV on average, or 20% of their mean size (RPBE by 0.06 eV and PBEsol by 0.06 eV), and by 0.1 at most, and had the right sign in 15 of the 15 of 0.2 eV or more. It missed 34 binding energies by 0.20 eV on average, or 0.05% (RPBE by 0.26 eV and PBEsol by 0.27 eV), and by 0.7 at most. In a change of those from one species or surface to another it missed by 0.29 eV, or 23% of the changes' mean size. That met our own marks. It had no case like this one, with such a species on this sort of substrate, so these values' errors may be larger. On the molecules by which we chose the PAW files, r²SCAN's shifts differed on average from those of all-electron PySCF, whose whole core relaxes, by 0.18 eV for Si (7%; 6 molecules; 0.11 eV in the final-state part alone), 0.09 eV for Cl (3%; 7 molecules; 0.03 eV in the final-state part alone) and 0.05 eV for C (1%; 10 molecules; 0.03 eV in the final-state part alone). No all-electron calculation has tested the frozen core of Ir. In tests on Al, Cu or Ru, a line moved by 0.02 eV on average and 0.07 at most with the holes twice as far apart, at the same coverage (6 holes, in PBEsol); by 0.01 eV on average and 0.02 at most with a finer k-mesh (6 holes, in PBEsol); by 0.04 eV on average and 0.14 at most with a cutoff of 600 eV and exact projectors (6 holes, in r²SCAN). At the top of a tall species the holes' distance moved one by 0.11 eV. No thicker slab of a metal was tested. No shift of a surface species from a free molecule was checked against measurements, and such a one also has the error of the face's vacuum level. The lines are for this coverage, and include the field of the species in the other cells. In three PBEsol tests outside metals, a quarter of the coverage moved a line by 0.14 to 0.37 eV, or 14 to 27% of the species' change to the vacuum level. A line also depends on its structure: bonds 0.02 Å shorter moved one molecule's Hf 4f by 0.22 eV.", "substrate": {"about": "Its own lines are of a hole in a supercell of 64 atoms of the bulk crystal, at the slab's calculated lattice. The scales' crystals have lattices of their own, so even a pure metal's line can differ a little from the one that sets its scale.", "binding_energy_eV": {"Ir 4f7/2": {"r²SCAN": 60.81, "RPBE": 60.81, "PBEsol": 60.81}}, "clean_face's_work_function_eV": {"r²SCAN": 5.56, "RPBE": 5.35, "PBEsol": 5.64}, "work_function_with_the_species_in_r²SCAN_eV": 4.8}, "lines": [{"line": "Si 2p3/2", "atom": "Si1", "which_is": "Si in C2H6ClSi, bonded to 2 C and Cl, and to Ir of the surface", "atoms_like_it_with_itself": 1, "bond_lengths_ang": {"C": [1.87, 1.87], "Cl": [2.23], "surface Ir": [2.32]}, "height_over_the_clean_face's_outermost_heavy_atom_ang": 2.4, "binding_energy_eV": {"r²SCAN": 99.98, "RPBE": 100.02, "PBEsol": 100.03}, "shifts": [{"from": "free SiMe2Cl2's Si bonded to 2 C and 2 Cl", "eV": {"r²SCAN": -2.52, "RPBE": -2.53, "PBEsol": -2.31}, "initial-state_part_in_r²SCAN_eV": 0.09, "final-state_part_in_r²SCAN_eV": -2.61}], "in_r²SCAN": {"bader_charge_without_and_with_the_hole_e": [2.47, 1.35], "species'_gain_of_bader_electrons_with_the_hole": 1.23, "correction_for_the_hole's_images_already_included_eV": -0.03}}, {"line": "Cl 2p3/2", "atom": "Cl2", "which_is": "Cl, bonded to 3 Ir of the surface", "atoms_like_it_with_itself": 1, "bond_lengths_ang": {"surface Ir": [2.44, 2.51, 2.52]}, "height_over_the_clean_face's_outermost_heavy_atom_ang": 1.9, "binding_energy_eV": {"r²SCAN": 198.78, "RPBE": 198.86, "PBEsol": 198.92}, "shifts": [{"from": "free SiMe2Cl2's Cl bonded to Si", "eV": {"r²SCAN": -1.48, "RPBE": -1.52, "PBEsol": -1.25}, "initial-state_part_in_r²SCAN_eV": 2.21, "final-state_part_in_r²SCAN_eV": -3.69}], "in_r²SCAN": {"bader_charge_without_and_with_the_hole_e": [-0.37, 0.0], "species'_gain_of_bader_electrons_with_the_hole": 0.67, "correction_for_the_hole's_images_already_included_eV": 0.0}}, {"line": "C 1s", "atom": "C3", "which_is": "C in C2H6ClSi, bonded to 3 H and Si", "atoms_like_it_with_itself": 2, "bond_lengths_ang": {"H": [1.09, 1.09, 1.09], "Si": [1.87]}, "height_over_the_clean_face's_outermost_heavy_atom_ang": 3.3, "binding_energy_eV": {"r²SCAN": 283.41, "RPBE": 283.49, "PBEsol": 283.44}, "shifts": [{"from": "free SiMe2Cl2's C bonded to 3 H and Si", "eV": {"r²SCAN": -1.55, "RPBE": -1.63, "PBEsol": -1.49}, "initial-state_part_in_r²SCAN_eV": 0.51, "final-state_part_in_r²SCAN_eV": -2.06}], "in_r²SCAN": {"bader_charge_without_and_with_the_hole_e": [-0.76, -1.42], "species'_gain_of_bader_electrons_with_the_hole": 0.64, "correction_for_the_hole's_images_already_included_eV": -0.11}}, {"line": "Cl 2p3/2", "atom": "Cl4", "which_is": "Cl in C2H6ClSi, bonded to Si, and to Ir of the surface", "atoms_like_it_with_itself": 1, "bond_lengths_ang": {"Si": [2.23], "surface Ir": [2.49]}, "height_over_the_clean_face's_outermost_heavy_atom_ang": 2.5, "binding_energy_eV": {"r²SCAN": 198.75, "RPBE": 198.79, "PBEsol": 198.79}, "shifts": [{"from": "free SiMe2Cl2's Cl bonded to Si", "eV": {"r²SCAN": -1.51, "RPBE": -1.59, "PBEsol": -1.38}, "initial-state_part_in_r²SCAN_eV": 1.43, "final-state_part_in_r²SCAN_eV": -2.94}], "in_r²SCAN": {"bader_charge_without_and_with_the_hole_e": [-0.62, -0.06], "species'_gain_of_bader_electrons_with_the_hole": 0.66, "correction_for_the_hole's_images_already_included_eV": -0.03}}, {"line": "Ir 4f7/2", "atom": "Ir5", "which_is": "surface Ir bonded to 9 Ir, and to Si of the species", "atoms_like_it_with_itself": 1, "bond_lengths_ang": {"Ir": "2.69 to 2.76", "species Si": [2.32]}, "height_over_the_clean_face's_outermost_heavy_atom_ang": 0.1, "binding_energy_eV": {"r²SCAN": 60.48, "RPBE": 60.48, "PBEsol": 60.47}, "shifts": [{"from": "the substrate's own line", "eV": {"r²SCAN": -0.33, "RPBE": -0.33, "PBEsol": -0.34}, "initial-state_part_in_r²SCAN_eV": -0.54, "final-state_part_in_r²SCAN_eV": 0.21}], "in_r²SCAN": {"bader_charge_without_and_with_the_hole_e": [-0.63, -0.73], "correction_for_the_hole's_images_already_included_eV": 0.0}}, {"line": "Ir 4f7/2", "atom": "Ir6", "which_is": "surface Ir bonded to 9 Ir, and to Cl of the species", "atoms_like_it_with_itself": 4, "bond_lengths_ang": {"Ir": "2.62 to 2.81", "species Cl": [2.51]}, "height_over_the_clean_face's_outermost_heavy_atom_ang": 0.0, "binding_energy_eV": {"r²SCAN": 60.42, "RPBE": 60.43, "PBEsol": 60.45}, "shifts": [{"from": "the substrate's own line", "eV": {"r²SCAN": -0.39, "RPBE": -0.38, "PBEsol": -0.36}, "initial-state_part_in_r²SCAN_eV": -0.38, "final-state_part_in_r²SCAN_eV": -0.01}], "in_r²SCAN": {"bader_charge_without_and_with_the_hole_e": [0.04, -0.11], "range_of_the_like_atoms'_initial-state_shifts_from_this_one_eV": [-0.03, 0.07], "correction_for_the_hole's_images_already_included_eV": 0.0}}], "agreement_of_the_functionals": {"shifts_whose_sign_they_agree_on": 6, "shifts_whose_sign_they_disagree_on": 0, "their_mean_span": "0.15 eV, or 12% of the shifts' mean size"}, "clean_face's_top_atoms'_binding_energies_in_r²SCAN_eV": ["Ir bonded to 9 Ir, 0.0 Å deep: 60.34", "Ir bonded to 12 Ir, 2.2 Å deep: 60.96"], "structure": {"about": "In Å, with z along the outward normal. The atoms with lines are numbered, and the rest of the species and the slab's nearest atoms follow.", "cell_ang": [[10.844, 0.0, 0.0], [-5.422, 9.391, 0.0], [0.0, 0.0, 22.0]], "atoms": ["Si1 0.00 0.00 0.00", "Cl2 1.69 3.77 -0.49", "C3 -1.18 -1.12 0.92", "Cl4 -1.07 1.95 0.15", "Ir5 0.28 -0.22 -2.29", "Ir6 0.24 4.54 -2.38", "C 1.52 0.26 1.06", "H 1.24 0.54 2.07", "H 2.07 -0.68 1.09", "H 2.18 1.02 0.64", "H -0.81 -2.16 0.85", "H -2.18 -1.10 0.49", "H -1.23 -0.84 1.97", "Ir 3.04 4.52 -2.38", "Ir -1.11 2.15 -2.34", "Ir 1.66 2.12 -2.39", "Ir -1.05 5.26 -4.55", "Ir -1.08 6.86 -2.40", "Ir -2.45 4.52 -2.41", "Ir -1.07 -2.55 -2.41", "Ir 1.64 -2.55 -2.40", "Ir 0.28 2.92 -4.55", "Ir 1.64 5.28 -4.58", "Ir 1.63 6.88 -2.41", "Ir 3.01 -0.21 -2.40", "Ir -2.46 -0.21 -2.41", "Ir -1.07 0.58 -4.55", "Ir 1.63 0.60 -4.54", "Ir 0.28 -1.76 -4.58"]}, "run_times": ["the ground state of a slab in VASP, in PBEsol and then RPBE and then r²SCAN (75 atoms): 2,060 s on 16 vCPUs (AMD EPYC).", "a core hole of a slab in VASP, in PBEsol and then RPBE and then r²SCAN, 6 runs (75 atoms): 1,557 to 5,675 s each on 16 vCPUs (AMD EPYC, Intel Xeon)."]}